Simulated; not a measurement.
{"reaction": "[Zr(OH)₄(H₂O)₂] + C₂H₅NO₂ ⇌ [Zr(C₂H₄NO₂)(OH)₃(H₂O)] + 2 H₂O", "what": "Exchange of hydroxide, oxide or water for C₂H₅NO₂, to give Zr(IV) with 1 × glycinate, at a net charge of 0", "ligand": {"name": "glycinate", "as_a_neutral_molecule": "C₂H₅NO₂", "SMILES_without_its_movable_protons,_and_with_its_donors_numbered": "[NH2:1]CC([O-:2])=[O:3]"}, "about": "An equilibrium in water at 25 °C and infinite dilution, of the sort that decides what wet etches, cleans and polishes dissolve and keep in solution. A complex here has one central atom, and is given in its lowest form found, with whatever number of bound waters that has. Ions and ligands are crossed to fill series, so many of these species would really precipitate, polymerise or react further, or form too slowly to be seen, and none of that is considered.", "series": ["Exchange of hydroxide, oxide or water for C₂H₅NO₂, to give M(IV) with 1 × glycinate, at a net charge of 0", "Exchange of hydroxide, oxide or water for L, with a charge of 0, to give Zr(IV) with 1 × L, at a net charge of 0", "Exchange of hydroxide, oxide or water for C₂H₅NO₂, to give Zr(IV) with n × glycinate, at a net charge of 0", "Exchange of hydroxide, oxide or water for C₂H₅NO₂, to give Zr(IV) with 1 × glycinate, at a net charge of q"], "method": {"solvent": "There are two models of the water, both inside a continuum. The fuller one gives each solute 12 explicit outer waters, beyond any that are bound to its centre. The other has no outer waters. The continuum has no hydrogen bonds, and hydrates small or highly charged ions too weakly, so without outer waters a reaction that neutralises charge is often too favourable by many powers of ten.", "structures": "The learned potential OrbMol-v2, with a cheap continuum and corrections from DFT, searched the number of bound waters, the donors, the protons' places, the shape and the conformation. The lowest forms were then relaxed in B3LYP-D4 by PySCF, in C-PCM water with SMD's radii, with def2-SVP on H to F, def2-TZVP on heavier atoms (less the main groups' f functions), and diffuse functions on N, chalcogens and halogens. They were ranked by their free energy in ωB97M-V, the main method, less 8 kJ/mol for each bound water, which is our estimate of its gain from outer waters. The lowest was given outer waters, as were any close second and any likely form with one or two more bound waters, which may last only among outer ones. The lowest of those was then taken, by that method and the potential's vibrations, or by DFT's own where those were in doubt. It's used in every method. The model with no outer waters uses the form from which that cluster was begun, which needn't be its own lowest. Except under its clusters, a species is described below as it is with no outer waters.", "outer_waters": "The learned potential searched about 250 arrangements of the outer waters on that form, and B3LYP-D4 relaxed the whole of the likeliest cluster in which the solute keeps its protons and ligands. Its vibrations are from one-sided differences of DFT's forces, less the potential's estimate of their anharmonic error. A solute X has the chemical potential of X(H₂O)₁₂, less that of (H₂O)₁₂ at a twelfth of the liquid's concentration. One minimum so stands for the liquid's many arrangements. Bound waters may come off as it relaxes, which leaves more than 12 outer ones, and those further ones are subtracted at water's own chemical potential. The solute's conformation isn't searched again among the waters, so it may keep an inner hydrogen bond that they would really open. A free ligand, or an ion with only water's ligands, usually has the mean of two or three independent searches. Any CCSD(T) value with outer waters is ωB97M-V's, plus what CCSD(T) changes in the reaction without them, in which each proton is for this counted as H₃O⁺ less H₂O. There is none if a species has another form among the waters.", "free_energies": "All methods share the terms for nuclear motion: a rigid rotor with B3LYP-D4's unscaled harmonic vibrations, from differences of its forces, with Grimme's free-rotor entropy for modes under about 100 cm⁻¹. Small imaginary wavenumbers, which waters' nearly free turns often give, count as real. The terms include the spin's multiplicity and the symmetry number, which for a complex and its clusters is that of its donors on the nearest ideal polyhedron, halved if it's chiral and its ligand isn't. A linear complex has the whole molecule's, if that is larger. Other forms, conformers and orbital degeneracy aren't counted. Solutes are at 1 mol/L, and water is the pure liquid.", "stand_ins": "So it searched again, with a closed-shell element standing in for the centre, for the outer waters of [Zr(OH)₄(H₂O)₂], and for the outer waters of [Zr(C₂H₄NO₂)(OH)₃(H₂O)]. DFT relaxed both results with the real element, and the second was taken if it was clearly lower or a new form.", "energies": "Final energies are single points by PySCF, in the def2-TZVPD basis with density fitting, in SMD's continuum of water at 25 °C, with SMD18's radii for Br and I and at least 2 Å for each metal. Elements past Kr have def2's scalar-relativistic core potentials, and there is no other relativity, no spin–orbit coupling and no counterpoise correction. The second continuum is C-PCM, with 1.2 times the van der Waals radii (1.32 Å for H, and at least 2.4 Å for metals) and no surface tensions. The values in a vacuum are on the same structures. There most ions with two or more negative charges don't bind their last electrons, which only the basis holds in. CCSD(T) is a composite estimate of its basis limit in a vacuum, with ωB97M-V's solvation energy added: Hartree–Fock in quadruple zeta, MP2's correlation extrapolated from triple and quadruple zeta (both by PySCF), and Psi4's DLPNO-CCSD(T) less its local MP2 in triple zeta, with its normal cut-offs, but for a tight one on pairs and looser ones on triples. The bases are jun-cc-pV(n+d)Z for H, B to F and Al to Cl, cc-pwCVnZ for the d block, and aug-cc-pwCVnZ less its highest diffuse shell for the heavier p block, with core potentials from Cu on. The d block's outer cores and the heavier p block's d shells are correlated, and other cores are frozen. On 14 small reactions of ours, the local approximation was 0.014 eV (0.6% of their mean size) from canonical CCSD(T) on average, and at most 0.04 eV (3%), and bound every complex a little too weakly. ", "water": "With outer waters, a water molecule's chemical potential is the step from (H₂O)₁₂ to (H₂O)₁₃, by the means of about 16 searches of each. Without them, it's that of one molecule in the continuum, at 55.34 mol/L.", "properties": "Charges, spins and Wiberg's bond orders are of ωB97M-V's orbitals in SMD, in intrinsic atomic orbitals that are built on the free atoms' Hartree–Fock orbitals. The frontier levels are that calculation's too, where the lowest empty one is often a diffuse state, and the dipole is about the centre of mass.", "tests": "Of 464 species that were searched again with twice the starts, 13 came out over 14 kJ/mol lower with outer waters, which is 2.5 powers of ten in a constant, and 13 as much higher. The largest fall was 25 kJ/mol. Of 925 searches of outer waters on ions that had several, 1 ended over 25 kJ/mol above their middle one, or the lower of two. Such a stray is left out, but wouldn't be noticed in a complex with a ligand, which nearly always has only one. In 189 reactions with no outer waters, ωB97M-V/def2-QZVPPD was 2.9 kJ/mol from the main method on average (4.2% of their free energies' mean size). In 189 reactions with no outer waters, ωB97M-V by Psi4 was 0.9 kJ/mol from the main method on average (1.3% of their free energies' mean size).", "runs": "The runs below include those on rival forms, whose warnings needn't apply to the forms that are used."}, "results": [{"model": "with 12 outer waters", "equation": "[Zr(OH)₄(H₂O)₂] + C₂H₅NO₂ ⇌ [Zr(C₂H₄NO₂)(OH)₃(H₂O)] + 2 H₂O", "known_error": "We found too few measured constants of this sort to check it. As a rough guide, this is the check of our binding constants. Against 553 binding constants that were measured, or follow from measured constants, ωB97M-V's values with 12 outer waters were 2.5 powers of ten off on average (50% of their mean size), with a mean error of +1.8.", "scatter": "Independent searches of one solute's outer waters scatter by about 6 kJ/mol, which here is a standard deviation of about 1.3 in the value.", "log₁₀ K of exchange": {"ωB97M-V": 1.4, "PBE0-D3(BJ)": 1.9, "r²SCAN-D4": -0.4, "CCSD(T)": 1.9}, "agreement": "The 4 methods differ in sign, and span 2.3, or 164% of ωB97M-V's value. They share the structures and the model of the water, whose errors aren't in that spread."}, {"model": "with no outer waters", "equation": "[Zr(OH)₄(H₂O)₂] + C₂H₅NO₂ ⇌ [Zr(C₂H₄NO₂)(OH)₃(H₂O)] + 2 H₂O", "known_error": "We found too few measured constants of this sort to check it. As a rough guide, this is the check of our binding constants. Against 553 binding constants that were measured, or follow from measured constants, ωB97M-V's values with no outer waters were 9.3 powers of ten off on average (185% of their mean size), with a mean error of +9.3.", "log₁₀ K of exchange": {"ωB97M-V": 6.9, "PBE0-D3(BJ)": 7.3, "r²SCAN-D4": 5.8, "LC-ωPBE-D3(BJ)": 7.8, "CCSD(T)": 7.4}, "agreement": "The 5 methods agree in sign, and span 2.0, or 29% of ωB97M-V's value. They share the structures and the model of the water, whose errors aren't in that spread.", "in_another_continuum": {"ωB97M-V in C-PCM": 9.6}}], "free_energy's_parts_kJ_per_mol": {"ωB97M-V energy in a vacuum": -162.8, "ωB97M-V SMD solvation": 133.6, "B3LYP-D4 nuclear motion, with spin and symmetry": -10.4, "total with no outer waters": -39.6, "ωB97M-V change to the model with outer waters": 31.5, "total with 12 outer waters": -8.2}, "species": [{"species": "[Zr(OH)₄(H₂O)₂]", "spin": "singlet", "coordination_number": 6, "shape": "distorted octahedral", "opposite_each_other": ["H₂O and OH", "H₂O and OH", "OH and OH"], "bonds_to_the_centre": [{"donor": "OH", "B3LYP-D4_lengths_Å": [2.015, 2.015, 2.033, 2.061], "ωB97M-V_bond_orders": [0.83, 0.83, 0.79, 0.7]}, {"donor": "H₂O", "B3LYP-D4_lengths_Å": [2.362, 2.386], "ωB97M-V_bond_orders": [0.27, 0.25]}], "ωB97M-V_charges_e": {"Zr": 1.71, "H₂O, on average": 0.15, "OH, on average": -0.51}, "most_positive_proton": {"on": "O", "ωB97M-V_charge_e": 0.434, "B3LYP-D4_bond_length_Å": 0.97}, "ωB97M-V_levels_eV": {"highest filled": -10.62, "lowest empty": 0.563}, "ωB97M-V_dipole_D": 12.21, "ωB97M-V_SMD_solvation_energy_kJ_per_mol": -176.8, "CCSD_T1_diagnostic": 0.0161, "B3LYP-D4_zero_point_energy_kJ_per_mol": 250.1, "symmetry_number": 2, "searched": {"relaxations by the learned potential": 264, "constitutions ranked by DFT": 14, "forms that DFT began to relax": 6}, "other_forms": [{"form": "[Zr(OH)₄(H₂O)]", "spin": "singlet", "shape": "trigonal bipyramidal", "donors": {"OH": 4, "H₂O": 1}, "free_energy_above_it_with_no_outer_waters_kJ_per_mol": {"ωB97M-V": 7.4, "PBE0-D3(BJ)": 0.7, "r²SCAN-D4": 7.3, "LC-ωPBE-D3(BJ)": 3.1}}, {"form": "[Zr(OH)₄(H₂O)₃]", "spin": "singlet", "shape": "capped octahedral", "donors": {"H₂O": 3, "OH": 4}, "free_energy_above_it_with_no_outer_waters_kJ_per_mol": {"ωB97M-V": 27.1, "PBE0-D3(BJ)": 32.0, "r²SCAN-D4": 24.3, "LC-ωPBE-D3(BJ)": 34.2}}], "its_clusters_with_outer_waters": [{"hydrogen_bonds_given_to_the_outer_waters": 7, "hydrogen_bonds_taken_from_them": 5, "ωB97M-V_charge_on_them_e": 0.01, "B3LYP-D4_bonds_to_the_centre_Å": {"OH": [2.018, 2.043, 2.054, 2.1], "H₂O": [2.294, 2.315]}, "ωB97M-V_chemical_potential_less_that_with_no_outer_waters_kJ_per_mol": -18.4}, {"hydrogen_bonds_given_to_the_outer_waters": 7, "hydrogen_bonds_taken_from_them": 4, "ωB97M-V_charge_on_them_e": 0.1, "B3LYP-D4_bonds_to_the_centre_Å": {"OH": [2.018, 2.028, 2.04, 2.074], "H₂O": [2.307, 2.366]}, "ωB97M-V_chemical_potential_less_that_with_no_outer_waters_kJ_per_mol": -4.7}, {"hydrogen_bonds_given_to_the_outer_waters": 8, "hydrogen_bonds_taken_from_them": 7, "ωB97M-V_charge_on_them_e": -0.05, "B3LYP-D4_bonds_to_the_centre_Å": {"OH": [2.003, 2.031, 2.077, 2.115], "H₂O": [2.304, 2.339]}, "ωB97M-V_chemical_potential_less_that_with_no_outer_waters_kJ_per_mol": -9.5}]}, {"species": "C₂H₅NO₂", "spin": "singlet", "the_ligands'_movable_protons_are_on": {"amine N": 1}, "most_positive_proton": {"on": "N", "ωB97M-V_charge_e": 0.39, "B3LYP-D4_bond_length_Å": 1.029}, "ωB97M-V_most_negative_donor's_charge_e": -0.76, "ωB97M-V_levels_eV": {"highest filled": -9.966, "lowest empty": 1.012}, "ωB97M-V_dipole_D": 15.44, "ωB97M-V_SMD_solvation_energy_kJ_per_mol": -195.6, "CCSD_T1_diagnostic": 0.016, "B3LYP-D4_zero_point_energy_kJ_per_mol": 213.5, "symmetry_number": 1, "searched": {"relaxations by the learned potential": 264, "constitutions ranked by DFT": 4, "forms that DFT began to relax": 11}, "its_clusters_with_outer_waters": [{"hydrogen_bonds_given_to_the_outer_waters": 3, "hydrogen_bonds_taken_from_them": 3, "ωB97M-V_charge_on_them_e": -0.06, "ωB97M-V_chemical_potential_less_that_with_no_outer_waters_kJ_per_mol": -8.4}, {"hydrogen_bonds_given_to_the_outer_waters": 2, "hydrogen_bonds_taken_from_them": 3, "ωB97M-V_charge_on_them_e": -0.11, "ωB97M-V_chemical_potential_less_that_with_no_outer_waters_kJ_per_mol": -5.4}, {"hydrogen_bonds_given_to_the_outer_waters": 3, "hydrogen_bonds_taken_from_them": 5, "ωB97M-V_charge_on_them_e": -0.12, "ωB97M-V_chemical_potential_less_that_with_no_outer_waters_kJ_per_mol": -6.4}]}, {"species": "[Zr(C₂H₄NO₂)(OH)₃(H₂O)]", "spin": "singlet", "coordination_number": 6, "shape": "distorted octahedral", "opposite_each_other": ["H₂O and OH", "OH and amine N of C₂H₄NO₂", "OH and carboxyl O of C₂H₄NO₂"], "bonds_to_the_centre": [{"donor": "carboxyl O of C₂H₄NO₂", "B3LYP-D4_lengths_Å": [2.161], "ωB97M-V_bond_orders": [0.47]}, {"donor": "amine N of C₂H₄NO₂", "B3LYP-D4_lengths_Å": [2.405], "ωB97M-V_bond_orders": [0.31]}, {"donor": "OH", "B3LYP-D4_lengths_Å": [1.996, 1.997, 2.009], "ωB97M-V_bond_orders": [0.89, 0.86, 0.85]}, {"donor": "H₂O", "B3LYP-D4_lengths_Å": [2.377], "ωB97M-V_bond_orders": [0.25]}], "ωB97M-V_charges_e": {"Zr": 1.71, "C₂H₄NO₂": -0.48, "OH, on average": -0.46, "H₂O": 0.16}, "most_positive_proton": {"on": "O", "ωB97M-V_charge_e": 0.436, "B3LYP-D4_bond_length_Å": 0.971}, "ωB97M-V_levels_eV": {"highest filled": -10.273, "lowest empty": 0.615}, "ωB97M-V_dipole_D": 12.74, "ωB97M-V_SMD_solvation_energy_kJ_per_mol": -177.3, "CCSD_T1_diagnostic": 0.0166, "B3LYP-D4_zero_point_energy_kJ_per_mol": 339.9, "symmetry_number": 0.5, "searched": {"relaxations by the learned potential": 704, "constitutions ranked by DFT": 114, "forms that DFT began to relax": 21}, "other_forms": [{"form": "[Zr(C₂H₄NO₂)(OH)₃(H₂O)₂]", "spin": "singlet", "shape": "capped octahedral", "donors": {"amine N of C₂H₄NO₂": 1, "carboxyl O of C₂H₄NO₂": 1, "OH": 3, "H₂O": 2}, "free_energy_above_it_with_no_outer_waters_kJ_per_mol": {"ωB97M-V": 11.6, "PBE0-D3(BJ)": 18.2, "r²SCAN-D4": 11.1, "LC-ωPBE-D3(BJ)": 18.8}}, {"form": "[Zr(C₂H₅NO₂)(OH)₄(H₂O)]", "spin": "singlet", "shape": "octahedral", "donors": {"carboxyl O of C₂H₅NO₂": 1, "OH": 4, "H₂O": 1}, "the_ligands'_movable_protons_are_on": {"amine N": 1}, "free_energy_above_it_with_no_outer_waters_kJ_per_mol": {"ωB97M-V": 21.9, "PBE0-D3(BJ)": 20.4, "r²SCAN-D4": 12.1, "LC-ωPBE-D3(BJ)": 23.7}}], "B3LYP-D4_harmonic_wavenumbers_cm⁻¹": "47 53 74 95 115 121 135 149 162 169 183 186 198 216 250 268 288 304 322 349 372 410 490 519 550 563 567 580 607 716 922 935 1057 1078 1161 1315 1339 1375 1423 1572 1584 1658 3071 3130 3486 3554 3752 3830 3836 3842 3846", "B3LYP-D4_atoms_Å": "Zr 0.000 0.000 0.000; N 2.367 0.224 0.361; C 3.157 -0.331 -0.749; C 2.342 -1.340 -1.552; O 1.064 -1.314 -1.345; O 2.894 -2.091 -2.361; H 2.576 -0.275 1.229; H 2.618 1.201 0.529; H 4.093 -0.801 -0.412; H 3.427 0.479 -1.446; O -0.067 1.547 -1.258; O 0.482 -1.871 1.384; O -0.167 0.933 1.758; O -1.792 -0.846 -0.329; H 0.051 2.491 -1.085; H 0.498 -2.742 0.956; H -0.058 -1.977 2.184; H 0.423 1.049 2.514; H -2.123 -1.735 -0.144", "forms_compared_with_outer_waters": {"about": "Each is from its own search, and as DFT left it. Their free energies are by ωB97M-V and the learned potential's vibrations, and are unsure by about 10 kJ/mol. ", "forms": [{"form": "[Zr(C₂H₄NO₂)(OH)₃(H₂O)]", "spin": "singlet", "shape": "octahedral", "donors": {"amine N of C₂H₄NO₂": 1, "carboxyl O of C₂H₄NO₂": 1, "OH": 3, "H₂O": 1}, "free_energy_kJ_per_mol": 0}, {"form": "[Zr(C₂H₄NO₂)(OH)₃(H₂O)₂]", "spin": "singlet", "shape": "capped trigonal prismatic", "donors": {"amine N of C₂H₄NO₂": 1, "carboxyl O of C₂H₄NO₂": 1, "OH": 3, "H₂O": 2}, "free_energy_kJ_per_mol": 5}]}, "its_clusters_with_outer_waters": [{"hydrogen_bonds_given_to_the_outer_waters": 6, "hydrogen_bonds_taken_from_them": 7, "ωB97M-V_charge_on_them_e": -0.1, "B3LYP-D4_bonds_to_the_centre_Å": {"carboxyl O of C₂H₄NO₂": [2.192], "amine N of C₂H₄NO₂": [2.39], "OH": [2.009, 2.013, 2.015], "H₂O": [2.338]}, "ωB97M-V_chemical_potential_less_that_with_no_outer_waters_kJ_per_mol": -4.2}], "the_first_cluster's_B3LYP-D4_atoms_Å": "Zr 0.000 0.000 0.000; N 2.317 -0.353 0.465; C 3.051 -0.792 -0.729; C 2.127 -1.515 -1.700; O 0.861 -1.325 -1.518; O 2.583 -2.215 -2.614; H 2.404 -1.055 1.205; H 2.731 0.512 0.845; H 3.908 -1.439 -0.492; H 3.442 0.088 -1.264; O 0.428 1.649 -1.072; O -0.156 -2.061 1.093; O -0.087 0.818 1.833; O -1.911 -0.307 -0.560; H 0.504 1.712 -2.035; H -0.226 -2.800 0.440; H -0.980 -2.136 1.654; H 0.423 0.568 2.648; H -2.382 -1.170 -0.533; O 1.878 -2.350 2.947; H 1.128 -2.406 2.312; H 1.901 -3.203 3.404; O -0.501 3.492 2.236; H -0.249 3.667 3.155; H -0.387 2.514 2.123; O 1.125 0.041 4.131; H 1.410 -0.857 3.844; H 0.292 -0.094 4.637; O -2.454 -2.215 2.433; H -2.489 -2.725 3.256; H -2.581 -1.260 2.687; O -3.840 1.240 0.601; H -4.691 0.840 0.366; H -3.160 0.704 0.115; O -3.129 -2.831 -0.252; H -2.315 -3.282 -0.559; H -3.008 -2.743 0.716; O -0.553 -3.692 -1.065; H -0.105 -4.523 -1.285; H -0.074 -2.987 -1.548; O 5.308 -2.534 -2.974; H 5.512 -3.430 -2.667; H 4.341 -2.430 -2.813; O -2.569 0.433 2.916; H -1.680 0.609 2.516; H -3.195 0.762 2.230; O 1.526 3.736 0.319; H 0.848 3.823 1.026; H 1.153 3.023 -0.257; O 3.448 2.200 1.532; H 2.770 2.799 1.127; H 3.241 2.198 2.479; O -1.382 -0.223 5.365; H -1.524 0.423 6.073; H -1.954 0.079 4.627"}], "run_times": ["a search by a learned potential (OrbMol-v2, with a cheap continuum), with single points by B3LYP-D4 in C-PCM water in PySCF, 6 runs (3 to 28 atoms): 18 to 576 s each on 8 vCPUs (AMD EPYC, Intel Xeon).", "relaxation of the likeliest forms by B3LYP-D4 in C-PCM water, in PySCF, 5 runs (18 to 25 atoms): 81 to 771 s each on 8 vCPUs (AMD EPYC, Intel Xeon).", "a search by a learned potential (OrbMol-v2, with a cheap continuum), with single points and forces by B3LYP-D4 in C-PCM water in PySCF, 3 runs (21 to 28 atoms): 198 to 1,151 s each on 8 vCPUs (AMD EPYC, Intel Xeon).", "relaxation of the likeliest forms by B3LYP-D4 in C-PCM water, in PySCF, 3 runs (3 to 10 atoms): 17 to 198 s each on 4 vCPUs (AMD EPYC).", "vibrations by B3LYP-D4 in C-PCM water, in PySCF, 3 runs (3 to 12 atoms): 5 to 289 s each on 4 vCPUs (AMD EPYC).", "def2-TZVPD single points in PySCF, in four functionals in SMD water, and in ωB97M-V also in C-PCM and a vacuum, 14 runs (3 to 25 atoms): 11 to 1,154 s each on 4 vCPUs (AMD EPYC, Intel Xeon).", "vibrations by B3LYP-D4 in C-PCM water, in PySCF, 5 runs (15 to 22 atoms): 212 to 527 s each on 16 vCPUs (AMD EPYC).", "a search for forms with more bound waters by a learned potential (OrbMol-v2, with a cheap continuum), with single points by B3LYP-D4 in C-PCM water in PySCF, 2 runs (21 to 25 atoms): 68 to 81 s each on 8 vCPUs (Intel Xeon).", "a search of outer waters by a learned potential (OrbMol-v2, with a cheap continuum), 8 runs (46 to 58 atoms): 730 to 1,296 s each on 32 vCPUs (AMD EPYC).", "relaxation with outer waters by B3LYP-D4 in C-PCM water, in PySCF, 13 runs (46 to 58 atoms): 357 to 1,174 s each on 16 vCPUs (AMD EPYC, Intel Xeon).", "a search of outer waters by a learned potential (OrbMol-v2, with a cheap continuum), with a closed-shell stand-in for the centre, 5 runs (51 to 58 atoms): 748 to 1,561 s each on 32 vCPUs (AMD EPYC, Intel Xeon).", "vibrations with outer waters by B3LYP-D4 in C-PCM water, in PySCF, 11 runs (46 to 55 atoms): 1,407 to 4,609 s each on 32 vCPUs (AMD EPYC, Intel Xeon).", "def2-TZVPD single points in PySCF, in three functionals in SMD water, 6 runs (46 to 51 atoms): 569 to 1,027 s each on 16 vCPUs (AMD EPYC, Intel Xeon).", "def2-TZVPD single points in PySCF, in three functionals in SMD water, 2 runs (55 to 58 atoms): 727 to 749 s each on 32 vCPUs (AMD EPYC, Intel Xeon)."]}